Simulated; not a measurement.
{"material": "amorphous Nb₆₀Ti₁₉Hf₁₃Zr₈ oxide", "family": "optical oxide films and glasses", "design": {"base": "Nb", "second": "Hf", "second_percent": 13, "third": "Ti", "third_percent": 19, "fourth": "Zr", "fourth_percent": 8}, "nominal_atomic_percent": {"Hf": 3.94, "Nb": 18.18, "O": 69.7, "Ti": 5.76, "Zr": 2.42}, "method": "One cell of this glass, which learned potentials quenched from the melt and DFT then relaxed. One cell's values scatter about the glass's. Springs kept the hot anions from pairing. So fast a quench leaves more disorder than a real glass has, and the composition may really crystallise or unmix. VASP then calculated the cells in r²SCAN+rVV10 at one k-point, without spin. A learned potential proposes how the ions follow a strain or a field, and directions in which it slides are pinned. That can leave one cell's modulus a fifth too high. The moduli are Voigt's averages, an upper bound. Neighbours are counted within 1.32 times the cation's usual distance to its three nearest anions, and their means are over the cations. The mean bond length averages each kind of bond's median. The formation energy is from the elements' crystals and molecules, with no correction. The electrons' responses are plain r²SCAN's. The spectrum is of independent electrons on a finer mesh, with the empty bands raised by HSE06's shift. Tauc's line is fitted where α is 30,000 to 200,000 per cm, and no gap is given where it ends well below the cells' lowest transitions. The index is at 633 nm, from ε∞ in a finite field, with that spectrum's dispersion.", "check_against_measurements": {"summary": "Against measurements on dense films and bulk glasses of oxides and oxynitrides, this method's mean error, and its root-mean-square error in a change, were: density 1% low and 5% (45 cases); Young's modulus 18% low and 21% (29 cases); index 1% high and 3% (34 cases); dielectric constant κ 3% low and 37% (76 cases); Tauc gap 13% low and 23% (31 cases, and 1 with no value). Over amorphous materials of all sorts, they were 1% high and 2% for 50 bond lengths, and 1% high and 13% for 53 coordination numbers. No formation energy or thermal conductivity was compared.", "properties": {"density": {"bar": "met", "least_change_taken_as_resolved": "12%"}, "Young's modulus": {"bar": "missed, with an error in a change of 21% (23% among films), against a bar of 11% and 64% for predicting no change", "least_change_taken_as_resolved": "26%"}, "refractive index": {"bar": "missed, with an error in a change of 4.1% among films, against a bar of 3.5% and 19% for predicting no change", "least_change_taken_as_resolved": "7%"}, "dielectric constant κ": {"bar": "missed, with an error in a change of 37% (45% among films), against a bar of 15% and 90% for predicting no change", "least_change_taken_as_resolved": "57%"}, "Tauc gap": {"bar": "missed, with an error in a change of 23%, against a bar of 9% and 39% for predicting no change", "least_change_taken_as_resolved": "26%"}, "mean bond length": {"bar": "missed, with an error in a change of 2.7% among films, against a bar of 2% and 22% for predicting no change", "least_change_taken_as_resolved": "4%"}, "mean coordination number": {"bar": "missed, with an error in a change of 13% (15% among films), against a bar of 10% and 69% for predicting no change", "least_change_taken_as_resolved": "17%"}}}, "atoms_in_the_cell": {"Hf": 4, "Nb": 18, "O": 69, "Ti": 6, "Zr": 2}, "density_g_per_cm3": 5.029, "youngs_modulus_gpa": 99.072, "mean_coordination": 5.9, "mean_bond_length_angstrom": 2.006, "formation_energy_ev_per_atom": -3.073, "static_dielectric_constant": 22.56, "refractive_index": 2.227, "tauc_gap_ev": 4.229, "bulk_modulus_gpa": 79.901, "shear_modulus_gpa": 38.301, "electronic_dielectric_constant": 4.707, "hse06_gap_between_levels_at_gamma_ev": 4.394, "failures": [], "structure_from_the_learned_potential": {"cubic_cell_side_angstrom": 10.954, "positions_angstrom": {"Hf": [[6.59, 2.135, 8.008], [8.142, 10.041, 2.266], [8.436, 5.245, 4.283], [3.346, 3.347, 9.658]], "Nb": [[0.83, 9.601, 7.899], [9.343, 2.214, 3.834], [0.883, 4.951, 2.805], [5.818, 7.441, 3.325], [0.026, 4.854, 10.088], [6.335, 8.087, 8.355], [4.844, 4.748, 7.006], [4.006, 0.004, 5.659], [1.369, 1.146, 2.191], [10.92, 9.401, 4.543], [7.981, 5.088, 7.619], [2.408, 3.307, 5.146], [2.15, 8.699, 0.351], [10.08, 1.247, 10.182], [3.865, 5.968, 1.057], [10.505, 3.224, 6.99], [7.187, 10.873, 10.234], [4.046, 10.849, 8.892]], "O": [[3.779, 10.085, 10.757], [2.001, 8.778, 9.275], [10.422, 2.049, 2.398], [5.764, 10.878, 4.955], [3.107, 1.639, 1.478], [8.947, 4.072, 6.181], [3.524, 0.096, 3.653], [6.127, 6.085, 7.653], [10.39, 2.084, 5.41], [10.38, 1.986, 8.241], [9.936, 4.698, 8.337], [6.479, 5.972, 4.164], [9.145, 9.733, 5.504], [7.637, 1.097, 6.572], [4.511, 8.111, 8.156], [0.167, 10.814, 9.092], [5.063, 0.626, 7.319], [2.842, 7.701, 1.808], [1.364, 3.687, 6.701], [8.345, 6.95, 8.327], [0.389, 6.677, 2.608], [8.067, 9.254, 9.455], [7.486, 3.797, 8.856], [3.253, 7.016, 10.518], [1.841, 5.412, 4.698], [10.308, 4.352, 3.822], [0.482, 4.553, 1.038], [1.71, 2.89, 3.428], [5.824, 9.832, 9.217], [2.842, 1.598, 5.667], [9.892, 2.98, 10.549], [6.536, 3.891, 6.582], [4.8, 9.21, 2.443], [0.659, 0.034, 3.561], [4.06, 7.327, 4.017], [1.031, 6.177, 9.384], [8.271, 6.399, 5.956], [3.475, 5.04, 8.502], [8.32, 8.436, 0.967], [7.121, 8.84, 3.541], [1.687, 7.687, 6.845], [2.883, 10.426, 7.479], [5.759, 1.219, 9.757], [7.918, 3.387, 3.639], [8.766, 6.439, 2.741], [4.747, 3.119, 8.124], [2.836, 5.106, 2.293], [3.115, 1.364, 9.443], [3.567, 9.206, 5.343], [8.315, 0.526, 3.763], [2.294, 10.125, 1.791], [1.565, 8.365, 4.133], [8.184, 1.128, 9.185], [6.57, 7.213, 10.092], [3.753, 6.316, 6.463], [0.399, 8.429, 0.573], [4.123, 3.972, 5.365], [0.597, 0.916, 0.511], [10.278, 8.536, 7.824], [5.546, 6.59, 1.658], [8.878, 0.175, 0.454], [9.633, 6.366, 0.003], [4.24, 4.367, 0.137], [6.447, 10.853, 1.14], [10.366, 7.668, 5.277], [7.164, 8.958, 6.777], [0.669, 10.245, 6.114], [9.871, 9.119, 2.829], [1.403, 3.612, 9.693]], "Ti": [[9.055, 8.037, 6.504], [3.188, 9.117, 3.376], [9.864, 7.426, 1.727], [7.462, 10.616, 5.595], [8.318, 7.57, 10.254], [2.503, 7.028, 5.302]], "Zr": [[4.348, 0.045, 1.538], [2.785, 6.963, 8.388]]}}, "structure_relaxed_by_dft": {"cubic_cell_side_angstrom": 10.935, "positions_angstrom": {"Hf": [[6.583, 2.11, 7.991], [8.146, 10.035, 2.251], [8.395, 5.226, 4.28], [3.354, 3.348, 9.657]], "Nb": [[0.845, 9.589, 7.857], [9.352, 2.22, 3.827], [0.89, 4.938, 2.805], [5.808, 7.448, 3.336], [0.015, 4.854, 10.08], [6.311, 8.075, 8.333], [4.836, 4.73, 7.004], [3.978, 0.01, 5.668], [1.36, 1.154, 2.184], [10.882, 9.37, 4.538], [7.972, 5.057, 7.62], [2.402, 3.314, 5.138], [2.146, 8.707, 0.339], [10.07, 1.237, 10.157], [3.875, 5.992, 1.063], [10.506, 3.217, 6.985], [7.172, 10.835, 10.22], [4.021, 10.815, 8.897]], "O": [[3.779, 10.077, 10.767], [2.044, 8.801, 9.248], [10.401, 2.072, 2.365], [5.744, 10.846, 4.952], [3.105, 1.654, 1.464], [8.93, 4.042, 6.175], [3.497, 0.118, 3.652], [6.104, 6.049, 7.665], [10.402, 2.087, 5.401], [10.376, 1.971, 8.232], [9.919, 4.685, 8.316], [6.443, 5.969, 4.185], [9.136, 9.684, 5.501], [7.628, 1.071, 6.551], [4.489, 8.116, 8.117], [0.182, 10.79, 9.068], [5.046, 0.617, 7.317], [2.838, 7.707, 1.799], [1.377, 3.723, 6.694], [8.344, 6.928, 8.307], [0.391, 6.671, 2.607], [8.068, 9.232, 9.42], [7.469, 3.778, 8.861], [3.241, 7.018, 10.492], [1.841, 5.404, 4.674], [10.279, 4.348, 3.828], [0.479, 4.552, 1.035], [1.703, 2.903, 3.411], [5.808, 9.803, 9.215], [2.829, 1.6, 5.659], [9.874, 2.973, 10.523], [6.521, 3.844, 6.571], [4.796, 9.204, 2.481], [0.614, 0.035, 3.527], [4.029, 7.306, 4.0], [1.015, 6.181, 9.358], [8.236, 6.362, 5.957], [3.453, 5.012, 8.468], [8.316, 8.424, 0.953], [7.124, 8.84, 3.536], [1.689, 7.717, 6.837], [2.869, 10.426, 7.443], [5.733, 1.186, 9.746], [7.898, 3.358, 3.653], [8.742, 6.428, 2.744], [4.759, 3.104, 8.139], [2.837, 5.115, 2.288], [3.107, 1.36, 9.427], [3.554, 9.187, 5.33], [8.323, 0.516, 3.765], [2.298, 10.126, 1.801], [1.555, 8.353, 4.12], [8.16, 1.118, 9.177], [6.561, 7.19, 10.067], [3.733, 6.297, 6.448], [0.394, 8.425, 0.554], [4.118, 3.966, 5.347], [0.619, 0.921, 0.491], [10.262, 8.532, 7.812], [5.563, 6.604, 1.663], [8.872, 0.169, 0.459], [9.619, 6.349, 0.01], [4.251, 4.409, 0.121], [6.446, 10.811, 1.145], [10.341, 7.618, 5.257], [7.145, 8.903, 6.753], [0.675, 10.255, 6.076], [9.856, 9.086, 2.821], [1.405, 3.625, 9.675]], "Ti": [[9.038, 7.992, 6.508], [3.165, 9.114, 3.371], [9.848, 7.408, 1.735], [7.451, 10.592, 5.54], [8.315, 7.556, 10.231], [2.503, 7.022, 5.29]], "Zr": [[4.355, 0.068, 1.567], [2.776, 6.949, 8.38]]}}, "run_times": ["melt and quench on the learned potential PET-MAD-S 1.6, 6 runs (99 atoms): 8,394 to 10,618 s each on 4 vCPUs (AMD EPYC).", "r²SCAN+rVV10 relaxation in VASP, 6 runs (99 atoms): 456 to 1,196 s each on 16 vCPUs (AMD EPYC, Intel Xeon).", "r²SCAN response to a field in VASP, 4 runs (99 atoms): 1,679 to 3,039 s each on 16 vCPUs (AMD EPYC, Intel Xeon).", "r²SCAN+rVV10 force constants in VASP, 4 runs (99 atoms): 664 to 1,427 s each on 16 vCPUs (AMD EPYC, Intel Xeon).", "r²SCAN+rVV10 elastic constants in VASP, 5 runs (99 atoms): 1,043 to 1,799 s each on 16 vCPUs (AMD EPYC, Intel Xeon).", "HSE06 levels in VASP, 4 runs (99 atoms): 218 to 399 s each on 16 vCPUs (AMD EPYC, Intel Xeon).", "r²SCAN optical spectrum in VASP, 4 runs (99 atoms): 637 to 781 s each on 16 vCPUs (AMD EPYC, Intel Xeon).", "r²SCAN+rVV10 elastic constants in VASP, with no result: 981 s on 16 vCPUs (Intel Xeon)."]}